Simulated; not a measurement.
{"formula": "Tl2Mn2SnS6", "space_group": "C2/m", "property": "orbital make-up of the electronic states", "method": {"name": "r²SCAN, with Löwdin's projections of the states", "program": "our DFT code", "known_error": "In our tests on 61 crystals, our DFT code and VASP agreed within 0.05 eV on a centre and 1 point on a share nine times in ten, but another choice of orbitals often changes a share by 10 to 60% of itself, and typically moves a centre by 0.1 eV, or by 0.3 for an early metal's d and 0.7 for a metal's p."}, "notes": ["Our DFT code projects the states on free atoms' orbitals, made orthogonal by Löwdin's method, and our own script averages over energy, so counts and shares are approximate.", "A shell's centre is the mean energy of the middle 80% of its filled states, over all its element's atoms, and its marks are the means around their 10% and 90% points. Its count includes its share of the bonds, so a formally empty shell has one too.", "Energies are from the Fermi level, and states are counted down to −12 eV, or −17 for Tl 6s, Tl 6p, Sn 5s, Sn 5p and S 3p. A shell may have gaps between its marks, so its centre is a mean and needn't be a level. Weight in a distant band can pull a mark far out, and the centre too.", "Densities of states are of both spins, and are converged to about 5%, except beside narrow peaks and in dips. Those at the Fermi level are averaged over about 0.1 eV, so beside a steep edge they take in its tail.", "The rest of the states lies in shells that aren't named, such as most elements' outer s, or in no orbital, as between the atoms. Most metals' empty p shells aren't projected on, so their neighbours' counts and shares take in part of that weight.", "These states are calculated without spin–orbit coupling, which would split Sn 5p and Tl 6p.", "The remaining notes are on the crystal's structure and ground state.", "Without a U, r²SCAN can turn an insulating sulfide or selenide with moments into a metal, as r²SCAN did GaV₄S₈ in our tests, though most such metals had no gap in HSE06 either.", "r²SCAN can give a metal moments that are too large, or that the real one lacks, and can choose the wrong order."], "values": {"filled_shells": {"Tl 6s": {"electrons_per_atom": 1.8, "centre_eV": -5.03, "lower_mark_eV": -6.9, "upper_mark_eV": -1.7}, "Tl 6p": {"electrons_per_atom": 1.0, "centre_eV": null, "lower_mark_eV": null, "upper_mark_eV": -1.2}, "Mn 3d": {"electrons_per_atom": 5.2, "centre_eV": -3.55, "lower_mark_eV": -4.8, "upper_mark_eV": -1.7}, "Sn 5s": {"electrons_per_atom": 1.2, "centre_eV": -8.75, "lower_mark_eV": -14.3, "upper_mark_eV": -5.5}, "Sn 5p": {"electrons_per_atom": 2.0, "centre_eV": null, "lower_mark_eV": null, "upper_mark_eV": -2.8}, "S 3p": {"electrons_per_atom": 4.7, "centre_eV": -3.19, "lower_mark_eV": -5.7, "upper_mark_eV": -1.3}}, "states_at_the_fermi_level_per_eV_per_atom": 0.35, "mean_states_per_eV_per_atom_in_ranges_from_the_fermi_level": {"−1.5 to 0 eV": 0.31, "−0.3 to 0 eV": 0.32, "0 to 0.3 eV": 0.38, "0 to 1.5 eV": 0.21}, "shares_at_the_fermi_level_percent": {"S 3p": 60, "Mn 3d": 29, "Tl 6p": 5, "Tl 6s": 2, "Sn 5p": 1, "the rest": 4}, "states_at_the_fermi_level_per_eV_per_atom_of_its_element": {"Tl 6s": 0.04, "Tl 6p": 0.093, "Mn 3d": 0.54, "Sn 5s": 0.009, "Sn 5p": 0.025, "S 3p": 0.38}}, "structure": {"cell": {"a": 6.243, "b": 10.978, "c": 7.759, "beta": 104.38}, "sites": [["Tl", "4g", 0, 0.1631, 0], ["Mn", "4h", 0, 0.3321, 0.5], ["Sn", "2c", 0, 0, 0.5], ["S", "4i", 0.285, 0, 0.3157], ["S", "8j", 0.2332, 0.1709, 0.6821]], "relaxed_in": "r²SCAN", "starting_structure": "a calculated one from the Alexandria database"}, "ground_state": {"method": "r²SCAN", "program": "our DFT code", "energy_above_hull_meV_per_atom": 27, "magnetic_order": "ferromagnetic"}, "notes_on_the_results": {"notes": ["Part of Tl 6p lies far down, among the s bands, which pull its lower mark down to −13.4 eV, and can pull its centre too, which comes out at −5.44 eV, so neither is given as a value.", "Part of Sn 5p lies far down, among the s bands, which pull its lower mark down to −13.5 eV, and can pull its centre too, which comes out at −7.05 eV, so neither is given as a value.", "Within 1.5 eV of the Fermi level the density of states, per eV and atom and averaged over about 0.1 eV, is highest (0.65) at the lower end of that range. Within 1.5 eV of the Fermi level it is lowest (0.023) at +1.20 eV."]}, "run_times": {"this_property": ["Our DFT code, r²SCAN single point with density of states (11 atoms, 245 k-points, 1,521-point k-mesh for the density of states, spin-polarised): 2.2 min on 16 vCPUs (Intel Xeon)."]}}